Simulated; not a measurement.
{"formula": "BaSr2Zn2Ge2", "space_group": "R-3m", "property": "relaxed structure and formation energy", "method": {"name": "r²SCAN+rVV10", "program": "dft", "known_error": "On layered crystals in our tests, it missed measured formation enthalpies by 0.08 eV per atom and volumes by 1.9% on average. Its competing phases and elements may have used any of our builds. Put on one zero, their energies agreed within 0.13 meV per atom in nine of ten, but about one magnetic run in fifty ended in another state."}, "notes": ["A learned potential took the relaxation's first steps, and DFT finished it. No distortion of lower symmetry was looked for, except any that an order of spins or orbitals brings, so the crystal may be unstable against one.", "The hull is built from a list of measured and predicted phases of these elements, in the same method. Most of those were relaxed by a learned potential and then loosely by DFT, which in a few left the potential's cell as it was.", "The states at the Fermi level are averaged over about 0.1 eV.", "Our list of phases has no other structure of this formula, so none was compared."], "caution": "Some of these results are doubtful; see the notes after them.", "values": {"formation_energy_eV_per_atom": -0.53, "energy_above_hull_meV_per_atom": 67, "cohesive_energy_eV_per_atom": 3.04, "band_gap_eV": 0.0, "states_at_fermi_level_per_eV_per_atom": 0.28, "unenhanced_sommerfeld_coefficient_mJ_per_K2_per_mol_of_atoms": 0.67, "density_g_per_cm3": 4.58, "volume_Å3_per_atom": 30.46, "magnetic_order": "ferromagnetic", "kind_of_order_is_decided_in_this_method": false, "net_moment_μB_per_formula_unit": 0.25, "dimensions_of_bonding": 2, "is_polar": false, "nearest_neighbours_Å": {"Zn–Ge": 2.51, "Sr–Ge": 3.3, "Ba–Zn": 3.52}, "neighbours": {"Ba": "6 Zn at 3.52 Å and 6 Ge at 3.52 Å", "Sr": "3 Ge at 3.30 Å and 3 Zn at 3.30 Å", "Zn": "3 Ge at 2.51 Å, 3 Sr at 3.30 Å and 3 Ba at 3.52 Å", "Ge": "3 Zn at 2.51 Å, 3 Sr at 3.30 Å and 3 Ba at 3.52 Å"}, "lowest_mixture_of_other_formulas": [{"formula": "SrZnGe", "space_group": "P6_3/mmc", "share_of_atoms": 0.5, "formation_energy_eV_per_atom": -0.635, "structure_is_by_analogy": true}, {"formula": "BaSrGe", "space_group": "Pnma", "share_of_atoms": 0.357, "formation_energy_eV_per_atom": -0.68, "structure_is_by_analogy": true}, {"formula": "BaZn5", "space_group": "Cmcm", "share_of_atoms": 0.143, "formation_energy_eV_per_atom": -0.259, "structure_is_from": "the Materials Project"}], "energy_above_that_mixture_meV_per_atom": 67}, "structure": {"cell": {"a": 4.354, "c": 38.969}, "sites": [["Ba", "3a", 0, 0, 0], ["Sr", "6c", 0, 0, 0.1182], ["Zn", "6c", 0, 0, 0.3965], ["Ge", "6c", 0, 0, 0.2702]], "relaxed_in": "r²SCAN+rVV10", "before_relaxation": {"source": "a calculated one from the Alexandria database", "space_group": "R-3m", "cell": {"a": 4.41, "c": 39.211}, "sites": [["Ba", "3a", 0, 0, 0], ["Sr", "6c", 0, 0, 0.1187], ["Zn", "6c", 0, 0, 0.3968], ["Ge", "6c", 0, 0, 0.2696]]}}, "notes_on_the_results": {"notes": ["The strongest bonds, judged by their lengths, form layers, and the shortest contact between those is Sr–Sr at 4.54 Å.", "The formation energy is relative to bcc Ba, fcc Sr (ferromagnetic in r²SCAN+rVV10, unlike the real metal; the moments lower that metal by about 8 meV per Sr atom), hcp Zn and diamond Ge.", "The magnetic order is undecided, since no order with opposed spins was tried. DFT often gives a metal weak moments that the real one lacks, so this one's may not be real.", "It has no gap, as the valence and conduction bands overlap, by at least 0.61 eV."]}, "run_times": {"relaxation_and_ground_state": ["The learned potential PET-MAD, first guess at the structure, which DFT may not use (7 atoms): 11 s on 4 vCPUs (AMD EPYC).", "r²SCAN+rVV10 single point, 4 runs (7 atoms): from 11 s (169 k-points, light settings) to 24 s (169 k-points, spin-polarised, light settings) on 4 vCPUs (AMD EPYC), summing to 63 s.", "r²SCAN+rVV10 relaxation, 2 runs (7 atoms, spin-polarised): 20 s (196 k-points, 6 steps) and 21 s (432 k-points, 4 steps) on 16 vCPUs (AMD EPYC).", "r²SCAN+rVV10 single point with band energies, 3 runs (7 atoms, 432 k-points, spin-polarised): from 16 s (bands at 34 k-points) to 33 s (bands at 440 k-points) on 16 vCPUs (AMD EPYC), summing to 70 s.", "Together these used 35 vCPU-minutes."]}}